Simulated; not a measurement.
{"formula": "PrFe2", "space_group": "Fd-3m", "property": "electric field gradients and quadrupole couplings", "method": {"name": "r²SCAN", "program": "our DFT code", "known_error": "In our tests on 74 crystals, none a known magnet or with a U, 83 quadrupole couplings lay typically 10% from the measured ones, but small ones can be far off, and in four salts with nearly degenerate d orbitals Fe's Mössbauer splittings were mostly 1.6 to 3 times too large."}, "notes": ["The gradients are for atoms at rest. Vzz is the tensor's principal value of largest size.", "The gradients are those of the magnetic state, whose order, uneven filling of the orbitals or slight distortion can give a site a gradient or an asymmetry that the structure's symmetry forbids. Where it makes a site's atoms differ, the largest is given.", "In our tests on five metals of lanthanides with 4f in the core, each relaxed in both codes, our DFT code's and VASP's gradients at atoms other than the lanthanide and Pt differed by up to a quarter, and small ones and their asymmetries by more.", "The remaining notes are on the crystal's structure and ground state.", "A real form can lie above another if it is made at high pressure or temperature. DFT can also misrank two forms, as r²SCAN puts rutile above anatase, and hcp Co above bcc.", "Pr is calculated as trivalent, with its 4f electrons held in the core, so their moment and levels are left out. Its PAW file is pslibrary's, regenerated with an added f projector that was set by agreement with VASP.", "r²SCAN puts the magnetic metals Cr, Fe and Co too low in energy beside many of their compounds, so one that has been made can seem unstable, most of all where that element is among its competing phases.", "r²SCAN can give a metal moments that are too large, or that the real one lacks, and can choose the wrong order."], "caution": "The crystal's structure or ground state is in some doubt; see the notes after the results.", "structure": {"origin_choice": 2, "cell": {"a": 7.542}, "sites": [["Pr", "8a", 0.125, 0.125, 0.125], ["Fe", "16d", 0.5, 0.5, 0.5]], "relaxed_in": "r²SCAN", "starting_structure": "a calculated one from the Materials Project"}, "values": {"sites": {"Pr": {"Vzz_1e21_V_per_m2": 0.0}, "Fe": {"Vzz_1e21_V_per_m2": -6.58, "asymmetry": 0.0, "Vzz_axis": "along ⟨111⟩"}}}, "ground_state": {"method": "r²SCAN", "program": "our DFT code", "energy_above_hull_meV_per_atom": 221, "magnetic_order_without_4f_moments": "ferromagnetic"}, "notes_on_the_results": {"notes": ["Among the atoms of Fe, Vzz lies along 4 different directions.", "By Löwdin's projections, Fe's d orbitals hold 6.72 electrons, and dxy + dx²−y² − (dxz + dyz)/2 − dz² is −0.07, with z along the axis of Vzz. These counts move charge from anions to cations, so they compare only between sites with like neighbours, and to about 0.03 electron. A positive imbalance makes Vzz more positive, but uneven p orbitals, which aren't counted, often outweigh it.", "The remaining notes are on the crystal's structure and ground state.", "Another structure of this formula, one built by analogy with a form of TbFe₂, in space group P6_3/mmc, lies 30 meV per atom below the crystal."]}, "run_times": {"this_property": ["Our DFT code, r²SCAN single point with electric field gradients (6 atoms, 16×16×16 k-mesh, spin-polarised): 23 s on 16 vCPUs (AMD EPYC).", "Our DFT code, r²SCAN single point with electric field gradients (6 atoms, 12×12×12 k-mesh, spin-polarised): 38 s on 4 vCPUs (AMD EPYC).", "Our DFT code, r²SCAN single point (6 atoms, 1,024 k-points, spin-polarised): 29 s on 4 vCPUs (AMD EPYC).", "Together these used 11 vCPU-minutes."]}}